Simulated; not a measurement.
{"formula": "Nd2CoMnO6", "space_group": "P2_1/c", "property": "surface energy and band edges", "of": {"face": "(0 1 0)", "termination": "O, with O at 0.11 Å and Nd at 0.94 Å beneath it as cut"}, "method": {"name": "r²SCAN+U (U = 2.3 eV on Co and 1.7 eV on Mn) on a slab, with HSE06 for the band edges that are marked so", "program": "our DFT code", "known_error": "Magnets with a gap are untested, and on ten faces of other crystals ionisation energies were on average 0.8 eV too low in r²SCAN and 0.4 eV off in HSE06, and up to 1.7 and 1.1 too low. No slab in those tests had a U."}, "notes": ["The slab was started in the crystal's magnetic order, and no other was tried at the face.", "The band edges are the crystal's own, and leave out the face's states in the gap.", "The moments are sizes, for each element's outermost atoms, however deep those lie. Each is within a sphere whose radius is about 0.4 of its atom's shortest bond, so a change in that bond at the face changes the value by that alone.", "The cut breaks 14.4 Nd–O (2.44 to 2.57 Å), 4.8 Co–O (2.07 Å) and 4.8 Mn–O (1.92 Å) bonds per nm², for the two new faces together.", "The band edges leave out the 4f levels of Nd, which may really lie in the gap and set the ionisation energy or the affinity.", "The slab is bare and stoichiometric. A learned potential (PET-OMat) chose its cut and starting positions, from which r²SCAN+U relaxed it, with its middle held. A reconstruction may have been missed.", "The remaining notes are on the crystal's structure and ground state.", "Nd is calculated as trivalent, with its 4f electrons held in the core, so their moment and levels are left out. Its PAW file is pslibrary's, regenerated with an added f projector that was set by agreement with VASP.", "In our tests on oxides, the gap in r²SCAN with a U missed measured ones by 0.5 eV on average, and was about as often too wide as too narrow.", "r²SCAN+U can choose the wrong magnetic order, or give one to a crystal that really has none."], "caution": "Some of these results are doubtful; see the notes after them.", "structure": {"cell": {"a": 5.423, "b": 5.555, "c": 9.41, "beta": 125.07}, "sites": [["Nd", "4e", 0.2616, 0.0514, 0.7498], ["Co", "2a", 0, 0, 0], ["Mn", "2d", 0.5, 0, 0.5], ["O", "4e", 0.1773, 0.0195, 0.2594], ["O", "4e", 0.2617, 0.7007, 0.0423], ["O", "4e", 0.3471, 0.2198, 0.0451]], "relaxed_in": "r²SCAN+U (U = 2.3 eV on Co and 1.7 eV on Mn)", "starting_structure": "a calculated one from the Materials Project", "slab": {"atoms": 60, "thickness_A": 16.7, "surface_cell": {"a": 5.42, "b": 7.7, "gamma": 90.1}}}, "values": {"surface_energy_J_per_m2": 1.49, "ionisation_energy_eV": 5.95, "electron_affinity_eV": 4.25, "ionisation_energy_hse06_eV": 6.37, "electron_affinity_hse06_eV": 3.9, "gap_at_face_eV": 0.92, "filled_surface_states_above_valence_top_eV": 0.25, "empty_surface_states_below_conduction_bottom_eV": 0.53, "tensile_surface_stress_averaged_over_directions_N_per_m": 0.8, "outer_atoms_move_out_from_slab_middle_A": {"O": -0.24}, "moment_within_spheres_of_topmost_atoms_μB": {"Co": 2.46, "Mn": 2.67}, "their_moment_within_spheres_in_the_crystal_μB": {"Co": 2.53, "Mn": 2.76}}, "ground_state": {"method": "r²SCAN+U", "program": "our DFT code", "energy_above_hull_meV_per_atom": 0, "magnetic_order_without_4f_moments": "ferromagnetic"}, "notes_on_the_results": {"notes": ["In HSE06 the crystal and the slab may have their open shells in different states, so its band edges are less sure.", "In the slab's middle, the orbitals that have a U started from the crystal's own filling. Near its faces they went on from a thinner slab's, which had started from that too. The free atoms were slightly shaken. Some or all of the outer Co ions ended in another filling than the crystal's. The outer ions' other fillings weren't searched, and one may lie lower."]}, "run_times": {"this_property": ["The learned potential PET-OMat, first guess at the structure, which DFT may not use (20 atoms): 12 s on 4 vCPUs (AMD EPYC).", "The learned potential PET-OMat, screening and relaxations of candidate slabs, 3 runs (at most 96 atoms): from 2.2 min (1 face) to 7.6 min (14 faces) on 16 vCPUs, summing to 12 min.", "Our DFT code, r²SCAN+U relaxation in a fixed cell, 11 runs (spin-polarised): from 27 s (20 atoms, 60 k-points, 5 steps) to 13 min (120 atoms, 6 k-points, cell with vacuum, 6 steps) on 16 vCPUs, summing to 58 min.", "Our DFT code, r²SCAN+U single point (20 atoms, 54 k-points, spin-polarised): 51 s on 4 vCPUs (Intel Xeon).", "Our DFT code, r²SCAN+U single point, 14 runs (spin-polarised): from 12 s (20 atoms, 60 k-points) to 3.4 min (120 atoms, 6 k-points, cell with vacuum) on 16 vCPUs, summing to 21 min.", "Our DFT code, r²SCAN+U single point with band energies, 4 runs (spin-polarised, cell with vacuum): from 4.3 min (60 atoms, 12 k-points, bands at 29 k-points) to 12 min (120 atoms, 6 k-points, bands at 17 k-points) on 16 vCPUs (Intel Xeon), summing to 29 min.", "Our DFT code, r²SCAN+U single point with band energies (20 atoms, 36 k-points, bands at 1 k-point, spin-polarised): 30 s on 4 vCPUs (Intel Xeon).", "Our DFT code, HSE06 single point with band energies (20 atoms, 36 k-points, bands at 6 k-points, spin-polarised): 16 min on 16 vCPUs (Intel Xeon).", "Our DFT code, HSE06 single point, with its SCF unconverged, 2 runs (80 atoms, 4 k-points, spin-polarised, cell with vacuum): 20 to 53 min each on 32 vCPUs (Intel Xeon).", "Our DFT code, HSE06 single point, with its SCF unconverged (40 atoms, 6 k-points, spin-polarised, cell with vacuum): 8.2 min on 16 vCPUs (Intel Xeon).", "Our DFT code, HSE06 single point, 3 runs (40 atoms, 6 k-points, spin-polarised, cell with vacuum): 76 min to 2.9 h each on 16 vCPUs (Intel Xeon), summing to 6.0 h.", "Together these used 174 vCPU-hours.", "These runs were for 4 cuts of its faces together."]}}